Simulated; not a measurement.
{"formula": "HoCuS2", "space_group": "Pnma", "property": "Bader charges", "method": {"name": "r²SCAN, with Bader's analysis of the density", "program": "our DFT code", "known_error": "In our tests on ten compounds of lanthanides with 4f in the core, our DFT code's charge on the lanthanide was 0.03 to 0.08 e higher than VASP's, and no other element's differed by more."}, "notes": ["A Bader charge is not an oxidation state: in a salt it's usually smaller, and in an alloy it also counts how the atoms share the space.", "Our own script averages the atoms' charges, and gives any maximum of the density on a bond between two like atoms of a non-metal or metalloid to those atoms.", "The remaining notes are on the crystal's structure and ground state.", "Ho is calculated as trivalent, with its 4f electrons held in the core, so their moment and levels are left out. Its PAW file is pslibrary's, regenerated with an added f projector that was set by agreement with VASP.", "r²SCAN puts Cu's and Ag's filled d levels too high, so such a compound's gap is typically 0.6 to 1.1 eV too narrow, and can close."], "values": {"mean_charges_e": {"Ho": 1.95, "Cu": 0.49, "S": -1.22}, "mean_basin_volumes_Å3": {"Ho": 15.1, "Cu": 13.3, "S": 26.6}}, "structure": {"cell": {"a": 13.345, "b": 3.925, "c": 6.225}, "sites": [["Ho", "4c", 0.1341, 0.25, 0.0007], ["Cu", "4c", 0.4562, 0.25, 0.1228], ["S", "4c", 0.2964, 0.25, 0.258], ["S", "4c", 0.4605, 0.25, 0.7453]], "relaxed_in": "r²SCAN", "starting_structure": "a calculated one from the Materials Project"}, "ground_state": {"method": "r²SCAN", "program": "our DFT code", "energy_above_hull_meV_per_atom": 0, "magnetic_order_without_4f_moments": "none"}, "notes_on_the_results": {"notes": ["The remaining notes are on the crystal's structure and ground state.", "The crystal's relaxation began in space group P2_12_12_1 with 16 atoms in the primitive cell, and ended within 0.03 Å of the higher symmetry of space group Pnma."]}, "run_times": {"this_property": ["Our DFT code, r²SCAN single point with Bader charges (16 atoms, 112 k-points): 54 s on 4 vCPUs (AMD EPYC)."]}}